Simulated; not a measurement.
{"formula": "Sr2Ca2Zn", "space_group": "I4/mmm", "property": "orbital make-up of the electronic states", "method": {"name": "r²SCAN, with Löwdin's projections of the states", "program": "our DFT code", "known_error": "In our tests on 61 crystals, our DFT code and VASP agreed within 0.05 eV on a centre and 1 point on a share nine times in ten, but another choice of orbitals often changes a share by 10 to 60% of itself, and typically moves a centre by 0.1 eV, or by 0.3 for an early metal's d and 0.7 for a metal's p."}, "notes": ["Our DFT code projects the states on free atoms' orbitals, made orthogonal by Löwdin's method, and our own script averages over energy, so counts and shares are approximate."], "caution": "Some of these results are doubtful; see the notes after them.", "values": {"filled_shells": null, "shares_at_the_fermi_level_percent": null}, "structure": {"cell": {"a": 3.954, "c": 25.477}, "sites": [["Sr", "4e", 0, 0, 0.4268], ["Ca", "4e", 0, 0, 0.1951], ["Zn", "2a", 0, 0, 0]], "relaxed_in": "r²SCAN", "starting_structure": "a calculated one from the Alexandria database"}, "ground_state": {"method": "r²SCAN", "program": "our DFT code", "energy_above_hull_meV_per_atom": 39, "magnetic_order": "ferromagnetic", "kind_of_order_is_decided_in_this_method": false}, "notes_on_the_results": {"notes": ["A run for this analysis departs from the ground state's: a moment differs by 0.17 μB. So one of the two isn't converged, or they are in different states. For that reason its figures, which follow, don't count as the crystal's values. Filled states per atom, of the shells that this analysis covers, with their centre, and in brackets their mean energies around the 10% and the 90% mark: Zn 3d, 10.0 electrons at −7.08 eV (−7.11 to −7.02). Energies are from the Fermi level, and states are counted down to −17 eV. A shell may have gaps between its marks, and a little weight in a distant band can pull either one far out.", "A run for this analysis departs from the ground state's: a moment differs by 0.17 μB. So one of the two isn't converged, or they are in different states. For that reason its figures, which follow, don't count as the crystal's values. States at the Fermi level, per eV and per atom of each element: Sr 4d 1.030, Ca 3d 0.785 and Zn 3d 0.007. So the states there are 39% Sr 4d, 30% Ca 3d and 30% in other orbitals. The d shells of Sr and Ca are wide enough to take in part of their neighbours' states, so their shares can be too high. All the states, of both spins, per eV and atom: 1.044 at the Fermi level. Below it they average 1.144 over 0.3 eV and 0.735 over 1.5 eV, and above it 0.793 and 1.194. Within 1.5 eV of the Fermi level, and averaged over about 0.1 eV, that density is highest (1.66) at +1.20 eV. It is lowest (0.44) at −1.25 eV.", "The remaining notes are on the crystal's structure and ground state.", "The magnetic order is undecided, since a rougher run with opposed spins, which are slight within the atomic spheres, ended near or below parallel spins and wasn't followed up. DFT often gives a metal weak moments that the real one lacks, so this one's may not be real."]}, "run_times": {"this_property": ["Our DFT code, r²SCAN single point with density of states, 4 runs (5 atoms, 17×17×17 k-mesh for the density of states, spin-polarised): from 55 s (9×9×9 k-mesh) to 80 s (14×14×14 k-mesh) on 16 vCPUs (AMD EPYC), summing to 4.4 min.", "Of these, the runs added for the analysis of the shells (methods run: r²SCAN) used 37 vCPU-minutes.", "Of these, the runs added for the analysis of the Fermi level (methods run: r²SCAN) used 34 vCPU-minutes.", "A calculation may also rest on runs that weren't added for it."]}}